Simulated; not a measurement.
{"formula": "BaAu2", "space_group": "P6/mmm", "property": "surface energy and work function", "of": {"face": "(0 0 0 1)", "termination": "half a plane of Ba, with 2 Au at 2.10 Å beneath it as cut"}, "method": {"name": "r²SCAN on a slab", "program": "dft", "known_error": "In our r²SCAN tests, work functions were 0.2 eV too low on average and up to 0.7 (37 faces of 16 crystals), and five elements' mean surface energies within 21% of measurement; compounds' are untested."}, "notes": ["The surface stress is rough: in our test on one face of a metal, it went from 0.8 to 1.9 N/m with the mesh and the thickness.", "The cut leaves half of one plane on each side, and a face that ends in a whole plane can have very different values.", "The cut breaks 29.6 Ba–Au (3.49 Å) bonds per nm², for the two new faces together.", "The slab is bare and stoichiometric. A learned potential (PET-OMat) chose its cut and starting positions, from which r²SCAN relaxed it. A reconstruction may have been missed, and no other thickness was tried.", "The values leave out spin–orbit coupling."], "structure": {"cell": {"a": 4.841, "c": 4.196}, "sites": [["Ba", "1a", 0, 0, 0], ["Au", "2d", "1/3", "2/3", 0.5]], "relaxed_in": "r²SCAN", "starting_structure": "a measured one from the Crystallography Open Database", "slab": {"atoms": 24, "thickness_A": 16.8, "surface_cell": {"a": 4.84, "b": 8.38, "gamma": 90.0}}}, "values": {"surface_energy_J_per_m2": 0.76, "work_function_eV": 1.78, "tensile_surface_stress_averaged_over_directions_N_per_m": 0.2, "outer_atoms_move_out_from_slab_middle_A": {"Ba": -0.36}}, "ground_state": {"method": "r²SCAN", "program": "dft", "energy_above_hull_meV_per_atom": 0, "magnetic_order": "none"}, "notes_on_the_results": {"notes": ["Another cut of this face gives 0.75 J/m²."]}, "run_times": {"this_property": ["The learned potential PET-OMat, first guess at the structure, which DFT may not use (3 atoms): 7 s on 4 vCPUs (AMD EPYC).", "The learned potential PET-OMat, screening and relaxations of candidate slabs, 3 runs (at most 112 atoms): from 17 s (1 face) to 75 s (12 faces) on 16 vCPUs, summing to 1.8 min.", "r²SCAN relaxation in a fixed cell (15 atoms, 64 k-points, cell with vacuum, 3 steps): 94 s on 4 vCPUs (Intel Xeon Platinum 8488C).", "r²SCAN relaxation in a fixed cell, 3 runs (cell with vacuum, 4 steps): from 15 s (12 atoms, 72 k-points) to 40 s (24 atoms, 40 k-points) on 16 vCPUs (AMD EPYC), summing to 87 s.", "r²SCAN single point, 3 runs: from 42 s (3 atoms, 2,496 k-points) to 79 s (3 atoms, 3,168 k-points) on 4 vCPUs, summing to 2.9 min.", "r²SCAN single point, 4 runs: from 11 s (6 atoms, 1,344 k-points) to 50 s (24 atoms, 84 k-points, cell with vacuum) on 16 vCPUs (AMD EPYC), summing to 2.0 min.", "Together these used 1.7 vCPU-hours.", "These runs were for 4 cuts of its faces together."]}}